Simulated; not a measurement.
{"material": "amorphous Ge₃₃Se₃₆Te₃₁", "family": "infrared chalcogenide glasses", "design": {"base": "Ge", "second": "Te", "second_percent": 31, "third": "Se", "third_percent": 36, "fourth": null, "fourth_percent": 0}, "nominal_atomic_percent": {"Ge": 33.0, "Se": 36.0, "Te": 31.0}, "method": "A learned potential (a NEP) cooled 6 melts of about 100 atoms (starting temperature 1200 K) at 0.7 K/ps, under 0.3 GPa, and another, PET-MAD, annealed them. r²SCAN+rVV10 then relaxed each glass's atoms and volume at 0 K. The melts were cooled under a load, which was chosen to bring six trial glasses near their measured densities. So fast a quench leaves more disorder than a real glass has, and the composition may really crystallise or unmix. VASP then calculated the cells in r²SCAN+rVV10 at one k-point, without spin. A cell counts as relaxed if no force is over 0.15 eV/Å. A learned potential proposes how the ions follow a strain or a field, and directions in which it slides are pinned. That can leave one cell's modulus a fifth too high. The moduli are Voigt's averages, an upper bound. Neighbours are counted within 0.4 Å of the sum of their covalent radii but not across four-membered rings, and their means are over the atoms. The mean bond length averages each kind of bond's median. The formation energy is from the elements' crystals and molecules, whose runs had their own cutoff and k-meshes, with no correction. The electrons' responses are plain r²SCAN's. The spectrum is of independent electrons on a finer mesh, with the empty bands raised by HSE06's shift. Tauc's line is fitted where α is 100,000 to 400,000 per cm. The index is at 1550 nm, from that spectrum alone. The index leaves out the defects' absorption, below the Tauc gap or under 0.25 eV in r²SCAN. A nearly gapless cell's index can be a fifth from the others'.", "check_against_measurements": {"summary": "Against measurements on chalcogenide films and glasses, this method's mean error, and its root-mean-square error in a change, were: density 3% low and 4% (32 cases, and 1 with no value); Young's modulus 14% low and 20% (32 cases); index 7% high and 11% (18 cases); dielectric constant κ 4% high and 24% (8 cases, and 2 with no value); Tauc gap 22% low and 29% (27 cases). Over amorphous materials of all sorts, they were 1% high and 2% for 50 bond lengths, and 1% high and 13% for 53 coordination numbers. Between like materials the Tauc gap did no better than predicting no change. There were too few cases to judge dielectric constant κ. No formation energy or thermal conductivity was compared.", "properties": {"density": {"bar": "met", "least_change_taken_as_resolved": "10%"}, "Young's modulus": {"bar": "missed, with an error in a change of 20%, against a bar of 13% and 44% for predicting no change", "least_change_taken_as_resolved": "22%"}, "refractive index": {"bar": "missed, with an error in a change of 11%, against a bar of 3.5% and 22% for predicting no change", "least_change_taken_as_resolved": "13%"}, "mean bond length": {"bar": "missed, with an error in a change of 2.7% among films, against a bar of 2% and 22% for predicting no change", "least_change_taken_as_resolved": "4%"}, "mean coordination number": {"bar": "missed, with an error in a change of 13% (15% among films), against a bar of 10% and 69% for predicting no change", "least_change_taken_as_resolved": "17%"}}, "failed": {"Tauc gap, between like materials": "an error in a change of 29%, against a bar of 9% and 24% for predicting no change"}}, "remarks": ["Tauc's line is fitted to the cells' mean r²SCAN spectrum of independent electrons, raised by that much, where α is 100,000 to 400,000 cm⁻¹."], "density_g_per_cm3": {"mean": 4.792, "standard_error": 0.012, "cells": 6}, "youngs_modulus_gpa": {"mean": 18.536, "standard_error": 0.602, "cells": 6}, "refractive_index": {"mean": 3.157, "standard_error": 0.039, "cells": 4}, "static_dielectric_constant": {"mean": 13.966, "standard_error": 0.213, "cells": 3}, "tauc_gap_ev": {"mean": 0.991, "standard_error": 0.081, "cells": 4}, "mean_coordination": {"mean": 2.663, "standard_error": 0.008, "cells": 6}, "mean_bond_length_angstrom": {"mean": 2.509, "standard_error": 0.002, "cells": 6}, "formation_energy_ev_per_atom": {"mean": -0.079, "standard_error": 0.002, "cells": 6}, "reuss_lower_bound_on_youngs_modulus_gpa": 16.605, "neighbours": {"Ge": {"Ge": {"number": 0.232, "median_distance_angstrom": 2.504}, "Se": {"number": 2.177, "median_distance_angstrom": 2.397}, "Te": {"number": 1.374, "median_distance_angstrom": 2.623}}, "Se": {"Ge": {"number": 1.995, "median_distance_angstrom": 2.397}, "Te": {"number": 0.079, "median_distance_angstrom": 2.579}}, "Te": {"Ge": {"number": 1.462, "median_distance_angstrom": 2.623}, "Se": {"number": 0.091, "median_distance_angstrom": 2.579}, "Te": {"number": 0.602, "median_distance_angstrom": 2.796}}}, "spectrum": {"note": "Near and below the gap it includes the defect states that so fast a quench leaves.", "photon_energy_ev": [0.5, 1.0, 1.5, 2.0, 2.5, 3.0, 3.5, 4.0], "epsilon_2": [0.0, 0.288, 2.757, 5.621, 7.603, 8.387, 8.393, 8.816]}, "notes_on_the_results": {"remarks": ["Cell 1 gave no response to a field. The electrons didn't reach self-consistency.", "HSE06's highest filled and lowest empty levels at Γ, which may be a defect's, lie 1.20, 1.07, 1.32, 1.05 eV apart in the cells. It puts the six levels on each side of the gap 0.43 eV further apart, on average, than r²SCAN does.", "The cells' own indices are 3.106, 3.223, 3.073, 3.225, and those cells' mean density is 4.784 g/cm³."]}, "run_times": ["melt and quench on a learned NEP in LAMMPS, and an anneal on PET-MAD-S 1.6, 6 runs (100 atoms): 972 to 1,108 s each on 4 vCPUs (AMD EPYC, Intel Xeon).", "r²SCAN+rVV10 relaxation in VASP, 6 runs (100 atoms): 653 to 1,612 s each on 16 vCPUs (AMD EPYC, Intel Xeon).", "r²SCAN response to a field in VASP, with no result: 7,914 s on 16 vCPUs (AMD EPYC).", "r²SCAN+rVV10 elastic constants in VASP, 6 runs (100 atoms): 889 to 1,703 s each on 16 vCPUs (AMD EPYC).", "HSE06 levels in VASP, 4 runs (100 atoms): 177 to 363 s each on 16 vCPUs (AMD EPYC, Intel Xeon).", "r²SCAN optical spectrum in VASP, 4 runs (100 atoms): 346 to 1,054 s each on 16 vCPUs (AMD EPYC, Intel Xeon).", "r²SCAN response to a field in VASP, 3 runs (100 atoms): 2,508 to 4,986 s each on 16 vCPUs (AMD EPYC).", "r²SCAN+rVV10 force constants in VASP, 3 runs (100 atoms): 686 to 1,226 s each on 16 vCPUs (AMD EPYC, Intel Xeon)."]}